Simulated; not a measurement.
{"formula": "Ca4Ce3NpN8", "space_group": "R-3m", "property": "Mössbauer parameters", "of": {"nucleus": "237Np"}, "method": {"name": "r²SCAN", "program": "dft", "known_error": "In our tests its isomer shifts missed 6 measured ones by 6 mm/s on average, of a range of 92."}, "notes": ["The parameters are for atoms at rest. They are calculated with harder PAW data than usual. Velocities are for the γ ray of 59.54 keV. The coupling is eQVzz, for the ground level's tabulated quadrupole moment Q of +3886 mb (Stone, IAEA, INDC(NDS)-0833, 2021).", "The isomer shift is against NpAl₂, from the density at the nucleus by a straight line that is fitted to the measured shifts of 6 sites. So few sites, of which only one is in a metal, make the known error itself unsure. The one of Np(VI) was missed by 16 mm/s when it was left out of the fit. We haven't compared this nucleus's calculated couplings with measured ones.", "Spin–orbit coupling is left out, which can move the gradients at and beside Ce and Np. In our tests it moved some heavy elements' by next to nothing, and Bi's in Bi₂Se₃ by over half.", "The gradients are those of the magnetic state, whose order, uneven filling of the orbitals or slight distortion can give a site a gradient or an asymmetry that the structure's symmetry forbids.", "The remaining notes are on the crystal's structure and ground state.", "A partly filled 5f shell has several states in r²SCAN, and a calculation can end in one that is up to 0.1 eV per atom above the lowest, with another gap and another ranking of the magnetic orders.", "The ground state's moments on neptunium are the spins alone, without the orbital moments that spin–orbit coupling brings. The real moments on neptunium, and their order, may be quite different, or they may vanish.", "r²SCAN puts the filled 5f levels of neptunium too high and the empty ones too low, so the real gap may be much wider than r²SCAN's.", "With spin–orbit coupling a gap in r²SCAN is usually too narrow, so it needn't be nearer the real one than the gap without.", "r²SCAN can choose the wrong magnetic order, or give one to a crystal that really has none."], "caution": "The crystal's structure or ground state is in some doubt; see the notes after the results.", "values": {"sites": {"Np": {"isomer_shift_mm_per_s": -12, "quadrupole_coupling_mm_per_s": null}}}, "structure": {"cell": {"a": 7.114, "c": 17.083}, "sites": [["Ca", "3a", 0, 0, 0], ["Ca", "9e", 0.5, 0, 0], ["Ce", "9d", 0.5, 0, 0.5], ["Np", "3b", 0, 0, 0.5], ["N", "6c", 0, 0, 0.2403], ["N", "18h", 0.1645, 0.8355, 0.5737]], "relaxed_in": "r²SCAN", "starting_structure": "a calculated one from the Alexandria database"}, "ground_state": {"method": "r²SCAN", "program": "dft", "energy_above_hull_meV_per_atom": 1, "magnetic_order": "antiferromagnetic", "kind_of_order_is_decided_in_this_method": false}, "notes_on_the_results": {"notes": ["At Np the calculation gives a quadrupole coupling eQVzz of +53.91 mm/s, from Vzz = +27.6 along c and η = 0.01, with Vzz in 10²¹ V/m².", "No quadrupole coupling is given as a value, since the f shell may be partly filled, and this calculation can't be relied on for which of its orbitals are filled.", "No hyperfine field is given, since at Np it usually comes mostly from the 5f electrons' orbital moment, which needs spin–orbit coupling.", "The remaining notes are on the crystal's structure and ground state.", "The magnetic order is undecided, since the states that were compared may fill their orbitals differently.", "The ground state's band edges weren't searched for again with spin–orbit coupling, so its gap with that may be too wide."]}, "run_times": {"this_property": ["r²SCAN single point with electric field gradients (32 atoms, 81 k-points, spin-polarised, 800 eV cutoff): 29 min on 16 vCPUs (Intel Xeon)."]}}